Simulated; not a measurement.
{"material": "amorphous SiO₂/largely crystalline HfO₂ with an oxide layer of 75% Rb and 25% U", "family": "dipole layers between amorphous silica and largely crystalline hafnia", "design": {"dopant": "Rb", "codopant": "U", "share": 25}, "added_cations_1e14_per_cm2": {"Rb": 5.44, "U": 1.81}, "method": "Learned potentials made this structure. NEP89 quenched the two films, and PET-MAD relaxed them, and then, with every mass set to 25 u, melted the middle of the stack at 5000 K, held it at 3200 K for 4.5 ps, cooled it to 1400 K in 9 ps and then to 100 K, and relaxed it. r²SCAN at 500 eV (PAW, Γ point, dipole correction) then relaxed it for up to 12 steps, towards 0.12 eV/Å. Atoms tagged 0 stayed where the potentials put them, and those tagged 2 moved as one body. The undoped stacks' and crystalline oxides' values were calculated beforehand in the DFT code, with the same PAW files. A threshold shift is the vacuum step of a blank, which is the same stack with a layer of HfO₂, less this stack's.", "check_against_measurements": "This method missed its check: for six elements, differences between mean shifts were 0.32 V off, where 0.25 was allowed and predicting no change gives 0.44. That supports a large change's direction, and not its size. The other quantities are unchecked. No measured shift was compared for Rb. No measured shift was compared for U.", "limits": "There is no silicon channel, gate metal or fixed charge, and the layer was put at the interface by hand. The potentials have no explicit long-range electrostatics. PET-MAD's energies favour large dipoles more than r²SCAN's do, so it probably exaggerates differences between layers. The slab's free faces can set its gap. The melt's height is fixed by an assumed volume for each oxide, which the added thickness mostly repeats.", "note": "This is one small glass. Its step scatters from glass to glass by 0.6 to 1.2 V, depending on the layer, so only the mean of many is a prediction. A state's shares are as the DFT code divides it among the atoms, and another division would give other shares.", "zero_of_the_shifts": "The blank only adds HfO₂ to HfO₂, which should shift nothing, yet its vacuum step lies 0.26 ± 0.05 V from that of the stack with no layer, for an unknown cause. So the zero of these shifts is unsure by about that much, and those from the blank were mostly more negative than the measured ones.", "threshold_shift_of_all_cells_V": {"mean": -1.321, "standard_error": 0.109, "cells": 113, "mean_from_the_stack_with_no_layer": -1.048}, "r2SCAN": {"vacuum_step_hafnia_less_silica_eV": -0.526, "slab_gap_eV": 2.067, "highest_filled_state_shares": {"O": 0.85, "Si": 0.0, "Hf": 0.04, "U": 0.1, "Rb": 0.01}, "lowest_empty_state_shares": {"O": 0.09, "Si": 0.0, "Hf": 0.01, "U": 0.9, "Rb": 0.0}, "threshold_shift_V": -0.703, "largest_force_left_eV_per_angstrom": 0.086, "dopants": {"Rb": {"effective_coordination_number": 5.97, "oxygen_bond_angstrom": 3.049, "share_of_its_oxygens_on_Si": 0.52, "share_of_its_oxygens_on_Hf": 0.48}, "U": {"effective_coordination_number": 3.81, "oxygen_bond_angstrom": 1.976, "share_of_its_oxygens_on_Si": 0.2, "share_of_its_oxygens_on_Hf": 0.5}}, "Si_O_Si_bridges": 44, "oxygens_on_one_Si": 8, "O_O_bonds": 0}, "structure_from_the_learned_potentials": {"cell_angstrom": [10.5, 10.5, 30.0], "elements": "O Si O O Si Si O O O O O Si O Si O Si O O Si O O O O Si Si O Si O Si O Si O O O Si Si O O Si O O O Si O Si O Si Si Si O O O Si Si O O O Si O O O O O O O Si O O O O O O O O O Hf Hf O O O O O O O O Hf O O O O O O O Hf O O O O O O Hf Hf O O O O Hf O Hf Hf O O O Hf Hf O O O O Hf O O O Hf O Hf O O O Hf Hf Hf O Hf O Hf O Hf Hf Hf Hf O O Hf O U Rb O O Rb Rb Rb O O O O O Rb O Rb U", "tags": "10000011001001100010110110111100101010111001000100110000111000100000101021221112222212211222121221111221111112211112122111212222222222111122111111111111111111111", "positions_angstrom": [[8.549, 9.301, 9.717], [5.124, 1.172, 6.349], [5.323, 3.706, 8.687], [8.865, 1.651, 6.052], [7.66, 2.62, 6.571], [10.136, 1.412, 7.022], [10.136, 3.736, 18.632], [3.665, 0.418, 10.57], [8.237, 4.099, 6.319], [4.528, 6.225, 8.693], [10.484, 8.718, 12.304], [8.641, 9.618, 8.179], [7.549, 8.554, 5.328], [3.335, 0.898, 12.102], [3.026, 2.501, 11.996], [0.167, 6.698, 8.713], [8.772, 8.165, 7.477], [3.753, 8.69, 9.154], [2.839, 9.963, 9.544], [9.89, 0.076, 7.901], [9.582, 4.081, 10.463], [4.558, 0.642, 13.088], [0.75, 8.021, 7.917], [9.678, 7.498, 11.628], [1.593, 9.098, 12.009], [2.434, 0.303, 8.213], [7.338, 8.809, 10.65], [8.056, 7.77, 11.668], [2.151, 3.401, 10.976], [3.183, 4.222, 10.003], [5.025, 7.752, 8.738], [9.002, 6.321, 5.509], [6.291, 2.038, 10.44], [10.246, 2.674, 8.051], [8.94, 3.518, 17.482], [6.013, 2.256, 8.884], [9.62, 3.638, 16.025], [3.163, 4.462, 7.29], [9.992, 2.633, 9.755], [1.259, 4.403, 11.904], [6.892, 10.194, 11.295], [3.552, 1.296, 5.969], [1.809, 5.321, 6.988], [1.963, 0.123, 12.606], [9.44, 5.14, 6.537], [1.423, 5.681, 8.541], [2.34, 0.419, 6.603], [10.123, 4.516, 11.992], [8.935, 7.883, 5.869], [7.305, 10.165, 7.455], [1.589, 9.375, 10.376], [7.337, 1.65, 12.849], [4.047, 4.688, 8.682], [1.264, 8.144, 6.368], [5.156, 1.198, 7.987], [0.493, 4.634, 6.267], [6.186, 7.948, 9.882], [7.46, 1.256, 11.327], [8.894, 1.589, 10.469], [9.471, 5.82, 8.015], [0.996, 1.225, 6.198], [10.416, 8.448, 5.464], [9.839, 6.081, 12.366], [2.024, 6.709, 6.121], [6.22, 2.295, 5.859], [6.49, 9.203, 6.406], [7.465, 2.416, 8.175], [5.609, 8.139, 7.262], [10.212, 7.158, 10.148], [2.268, 9.375, 6.081], [1.052, 2.426, 10.237], [5.518, 10.246, 5.672], [4.432, 5.063, 24.622], [2.489, 1.226, 17.21], [6.916, 10.312, 22.855], [8.391, 3.312, 24.242], [9.543, 7.102, 20.519], [8.487, 1.252, 20.35], [2.345, 3.284, 19.083], [1.666, 3.309, 22.856], [4.434, 8.561, 24.619], [6.913, 3.313, 22.859], [9.639, 3.32, 22.654], [4.434, 1.562, 24.619], [5.34, 3.318, 18.985], [5.801, 5.063, 23.149], [4.392, 10.314, 22.662], [0.511, 10.274, 18.862], [6.983, 2.942, 15.115], [1.666, 6.808, 22.858], [1.992, 1.557, 24.669], [9.686, 1.564, 24.608], [7.708, 3.586, 20.109], [0.553, 5.059, 23.141], [0.185, 6.831, 18.93], [7.246, 8.563, 24.67], [1.991, 5.056, 24.671], [5.634, 0.344, 18.624], [5.456, 5.043, 21.017], [0.457, 1.642, 20.891], [1.926, 1.222, 19.087], [0.556, 8.558, 23.139], [4.388, 6.814, 22.664], [5.239, 6.436, 18.754], [0.668, 8.511, 16.579], [8.188, 2.112, 17.748], [4.26, 0.203, 16.988], [7.865, 6.255, 20.089], [5.906, 1.236, 14.471], [0.556, 1.558, 23.138], [7.247, 1.561, 24.669], [3.225, 10.127, 19.026], [4.506, 1.79, 15.711], [6.883, 1.85, 19.275], [3.979, 3.43, 20.499], [1.992, 8.56, 24.67], [3.399, 8.914, 16.68], [6.915, 6.812, 22.86], [1.669, 10.309, 22.853], [1.387, 5.1, 19.115], [2.743, 7.714, 19.599], [0.407, 8.584, 21.124], [9.685, 5.064, 24.615], [9.566, 3.148, 20.59], [9.686, 8.56, 24.61], [8.392, 6.81, 24.243], [4.386, 3.317, 22.664], [9.639, 6.813, 22.654], [7.244, 5.062, 24.672], [3.137, 3.308, 24.248], [8.393, 10.31, 24.24], [5.804, 1.561, 23.148], [9.642, 10.312, 22.654], [3.139, 10.308, 24.246], [8.609, 8.801, 19.92], [6.654, 5.1, 19.179], [5.278, 8.582, 20.968], [4.355, 6.789, 20.482], [3.138, 6.808, 24.248], [5.804, 8.562, 23.147], [9.819, 10.216, 20.471], [2.933, 5.236, 20.49], [0.125, 4.982, 20.926], [4.586, 10.435, 20.472], [2.525, 7.995, 12.604], [7.985, 4.604, 14.86], [4.153, 4.278, 16.566], [5.942, 10.172, 15.642], [8.835, 6.245, 15.073], [4.786, 8.134, 14.029], [1.141, 6.504, 14.598], [6.702, 5.024, 11.161], [7.763, 4.696, 17.462], [2.147, 6.043, 17.539], [6.44, 5.378, 13.985], [5.756, 1.53, 21.028], [3.236, 1.519, 20.678], [7.816, 8.554, 17.257], [9.375, 3.752, 13.157], [0.619, 1.448, 14.95], [1.808, 8.229, 17.979]]}, "structure_after_r2SCAN": {"cell_angstrom": [10.5, 10.5, 30.0], "elements": "O Si O O Si Si O O O O O Si O Si O Si O O Si O O O O Si Si O Si O Si O Si O O O Si Si O O Si O O O Si O Si O Si Si Si O O O Si Si O O O Si O O O O O O O Si O O O O O O O O O Hf Hf O O O O O O O O Hf O O O O O O O Hf O O O O O O Hf Hf O O O O Hf O Hf Hf O O O Hf Hf O O O O Hf O O O Hf O Hf O O O Hf Hf Hf O Hf O Hf O Hf Hf Hf Hf O O Hf O U Rb O O Rb Rb Rb O O O O O Rb O Rb U", "tags": "10000011001001100010110110111100101010111001000100110000111000100000101021221112222212211222121221111221111112211112122111212222222222111122111111111111111111111", "positions_angstrom": [[8.569, 9.293, 9.711], [5.124, 1.172, 6.349], [5.323, 3.706, 8.687], [8.865, 1.651, 6.052], [7.66, 2.62, 6.571], [10.136, 1.412, 7.022], [10.599, 4.047, 18.496], [3.721, 0.429, 10.559], [8.237, 4.099, 6.319], [4.528, 6.225, 8.693], [10.559, 8.716, 12.32], [8.641, 9.618, 8.179], [7.549, 8.554, 5.328], [3.446, 0.908, 12.11], [3.075, 2.502, 11.995], [0.167, 6.698, 8.713], [8.772, 8.165, 7.477], [3.753, 8.69, 9.154], [2.864, 9.98, 9.554], [9.89, 0.076, 7.901], [9.639, 4.085, 10.431], [4.713, 0.733, 13.056], [0.75, 8.021, 7.917], [9.731, 7.513, 11.64], [1.675, 9.095, 12.033], [2.434, 0.303, 8.213], [7.364, 8.8, 10.648], [8.105, 7.789, 11.675], [2.188, 3.383, 10.975], [3.2, 4.211, 9.993], [5.025, 7.752, 8.738], [9.002, 6.321, 5.509], [6.32, 2.022, 10.427], [10.246, 2.674, 8.051], [9.42, 3.782, 17.347], [6.013, 2.256, 8.884], [10.044, 3.92, 15.873], [3.163, 4.462, 7.29], [10.041, 2.635, 9.742], [1.315, 4.414, 11.876], [6.934, 10.199, 11.279], [3.552, 1.296, 5.969], [1.809, 5.321, 6.988], [2.102, 0.102, 12.642], [9.44, 5.14, 6.537], [1.423, 5.681, 8.541], [2.34, 0.419, 6.603], [10.183, 4.522, 11.957], [8.935, 7.883, 5.869], [7.305, 10.165, 7.455], [1.626, 9.404, 10.405], [7.505, 1.701, 12.759], [4.047, 4.688, 8.682], [1.264, 8.144, 6.368], [5.156, 1.198, 7.987], [0.493, 4.634, 6.267], [6.198, 7.956, 9.878], [7.53, 1.25, 11.26], [8.941, 1.567, 10.389], [9.471, 5.82, 8.015], [0.996, 1.225, 6.198], [10.416, 8.448, 5.464], [9.893, 6.081, 12.339], [2.024, 6.709, 6.121], [6.22, 2.295, 5.859], [6.49, 9.203, 6.406], [7.465, 2.416, 8.175], [5.609, 8.139, 7.262], [10.23, 7.181, 10.143], [2.268, 9.375, 6.081], [1.098, 2.41, 10.224], [5.518, 10.246, 5.672], [4.869, 5.403, 24.462], [2.823, 1.467, 17.084], [7.353, 10.652, 22.694], [8.828, 3.652, 24.081], [9.974, 7.426, 20.371], [8.89, 1.584, 20.267], [2.802, 3.602, 18.916], [2.104, 3.649, 22.695], [4.871, 8.901, 24.458], [7.35, 3.653, 22.698], [10.076, 3.661, 22.494], [4.872, 1.902, 24.458], [5.784, 3.626, 18.813], [6.238, 5.403, 22.988], [4.829, 10.654, 22.501], [0.901, 10.606, 18.709], [7.313, 3.027, 15.065], [2.104, 7.149, 22.697], [2.429, 1.897, 24.508], [10.123, 1.904, 24.447], [8.142, 3.899, 19.946], [0.99, 5.399, 22.98], [0.6, 7.14, 18.764], [7.683, 8.903, 24.509], [2.428, 5.397, 24.51], [6.052, 0.659, 18.496], [5.907, 5.378, 20.844], [0.884, 1.973, 20.724], [2.322, 1.546, 18.97], [0.993, 8.898, 22.978], [4.825, 7.154, 22.503], [5.691, 6.776, 18.585], [1.032, 8.785, 16.427], [8.715, 2.358, 17.652], [4.61, 0.451, 16.919], [8.329, 6.56, 19.87], [6.158, 1.377, 14.381], [0.994, 1.898, 22.977], [7.684, 1.901, 24.508], [3.624, 10.43, 18.904], [4.824, 2.014, 15.624], [7.326, 2.157, 19.128], [4.434, 3.735, 20.341], [2.429, 8.9, 24.509], [3.744, 9.17, 16.564], [7.352, 7.152, 22.699], [2.106, 10.65, 22.692], [1.842, 5.411, 18.993], [3.146, 7.989, 19.448], [0.83, 8.925, 20.956], [10.122, 5.404, 24.454], [9.986, 3.475, 20.449], [10.124, 8.901, 24.449], [8.829, 7.15, 24.082], [4.824, 3.657, 22.503], [10.076, 7.153, 22.493], [7.682, 5.402, 24.512], [3.574, 3.648, 24.087], [8.83, 10.65, 24.079], [6.241, 1.901, 22.987], [10.079, 10.653, 22.493], [3.576, 10.648, 24.085], [9.028, 9.114, 19.758], [7.071, 5.406, 19.028], [5.695, 8.911, 20.802], [4.789, 7.124, 20.308], [3.576, 7.148, 24.087], [6.242, 8.902, 22.986], [10.213, 10.537, 20.318], [3.392, 5.539, 20.345], [0.567, 5.32, 20.772], [5.012, 10.767, 20.324], [2.608, 7.98, 12.6], [8.194, 4.748, 14.811], [4.495, 4.534, 16.374], [6.228, 10.348, 15.567], [8.924, 6.453, 14.956], [4.962, 8.234, 14.03], [1.235, 6.482, 14.655], [6.659, 4.964, 11.298], [8.184, 4.908, 17.329], [2.552, 6.351, 17.382], [6.546, 5.451, 14.034], [6.178, 1.88, 20.867], [3.666, 1.846, 20.532], [8.148, 8.6, 17.123], [9.432, 3.748, 13.102], [0.769, 1.368, 15.085], [2.171, 8.525, 17.844]]}, "run_times": ["melt and quench of 2 cells with the learned potential PET-MAD, 64 runs (161 atoms): 2,244 to 7,553 s each on 4 vCPUs (AMD EPYC, Intel Xeon).", "r²SCAN relaxation, 122 runs (161 atoms): 326 to 2,683 s each on 16 vCPUs (AMD EPYC, Intel Xeon).", "HSE06 single point, 2 runs (161 atoms): 611 to 837 s each on 16 vCPUs (AMD EPYC)."]}